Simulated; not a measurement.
{"formula": "La8Co3", "space_group": "R-3", "property": "relaxed structure and formation energy", "method": {"name": "r²SCAN", "program": "dft", "known_error": "On magnetic metals in our tests, it missed measured formation enthalpies by 0.08 eV per atom and volumes by 2% on average. Its competing phases and elements may have used any of our builds. Put on one zero, their energies agreed within 0.13 meV per atom in nine of ten, but about one magnetic run in fifty ended in another state."}, "notes": ["A learned potential took the relaxation's first steps, and DFT finished it. No distortion of lower symmetry was looked for, except any that an order of spins or orbitals brings, so the crystal may be unstable against one.", "The hull is built from a list of measured and predicted phases of these elements, in the same method. Most of those were relaxed by a learned potential and then loosely by DFT, which in a few left the potential's cell as it was.", "In our tests the cohesive energies of 22 transition metals missed by 0.4 eV per atom on average, and a compound carries its elements' errors in proportion.", "The states at the Fermi level are averaged over about 0.1 eV.", "A label such as La1 counts that element's sites, in the structure's order.", "The formation energy is relative to double hcp La and ferromagnetic fcc Co (lower in r²SCAN than its usual form).", "Our list of phases has no other structure of this formula, so none was compared.", "r²SCAN puts the magnetic metals Cr, Fe and Co too low in energy beside many of their compounds, so one that has been made can seem unstable, most of all where that element is among its competing phases. In our tests, the formation energies of CoSb, Co₂P, Zr₂Co, HfCo₂, FeGe, FeSi and Cr₃Si lay about 0.1 to 0.2 eV per atom above measured ones, but those of Pt's alloys with Cr or Fe (CrPt₃, FePt, FePt₃ and Fe₃Pt) lay about as far below."], "caution": "Some of these results are doubtful; see the notes after them.", "structure": {"cell": {"a": 9.972, "c": 11.733}, "sites": [["La", "6c", 0, 0, 0.1767], ["La", "18f", 0.0374, 0.433, 0.2744], ["Co", "9d", 0.5, 0, 0.5]], "relaxed_in": "r²SCAN", "before_relaxation": {"source": "a calculated one from the Alexandria database", "space_group": "R-3", "cell": {"a": 9.791, "c": 12.001}, "sites": [["La", "6c", 0, 0, 0.1621], ["La", "18f", 0.0525, 0.4454, 0.2798], ["Co", "9d", 0.5, 0, 0.5]]}}, "values": {"formation_energy_eV_per_atom": 0.039, "energy_above_hull_meV_per_atom": 94, "cohesive_energy_eV_per_atom": 4.11, "band_gap_eV": 0.0, "states_at_fermi_level_per_eV_per_atom": 0.91, "unenhanced_sommerfeld_coefficient_mJ_per_K2_per_mol_of_atoms": 2.14, "density_g_per_cm3": 6.35, "volume_Å3_per_atom": 30.62, "magnetic_order": "ferromagnetic", "kind_of_order_is_decided_in_this_method": false, "net_moment_μB_per_formula_unit": 0.7, "dimensions_of_bonding": 3, "is_polar": false, "nearest_neighbours_Å": {"La–Co": 2.72}, "neighbours": {"La1": "3 Co at 2.88 Å and 6 La (3 at 3.59 and 3 at 3.70 Å)", "La2": "2 Co at 2.72 and 2.80 Å (123° apart) and 6 La (3 at 3.59 and 3 at 3.70 Å)", "Co": "6 La (2 at 2.72, 2 at 2.80 and 2 at 2.88 Å) [octahedron, angles 80 to 100°]"}, "lowest_mixture_of_other_formulas": [{"formula": "La4Co", "space_group": "I4_1/amd", "share_of_atoms": 0.758, "formation_energy_eV_per_atom": -0.05, "structure_is_from": "Alexandria"}, {"formula": "LaCo", "space_group": "P6_3/mmc", "share_of_atoms": 0.242, "formation_energy_eV_per_atom": -0.07, "structure_is_from": "our own calculations"}], "energy_above_that_mixture_meV_per_atom": 94}, "notes_on_the_results": {"notes": ["The relaxed crystal is itself among the listed phases, one from Alexandria.", "The magnetic order is undecided, since the lowest states are too close to rank with confidence. DFT often gives a metal weak moments that the real one lacks, so this one's may not be real."]}, "run_times": {"relaxation_and_ground_state": ["The learned potential PET-OMat, first guess at the structure, which DFT may not use (11 atoms): 9 s on 4 vCPUs (AMD EPYC).", "r²SCAN single point, 7 runs: from 16 s (11 atoms, 128 k-points, light settings) to 5.6 min (11 atoms, 250 k-points, spin-polarised) on 4 vCPUs, summing to 11 min.", "r²SCAN single point (22 atoms, 4×4×4 k-mesh, spin-polarised, light settings): 7 s on one H100 GPU.", "r²SCAN relaxation (11 atoms, 128 k-points, spin-polarised, 7 steps): 71 s on 16 vCPUs (AMD EPYC).", "r²SCAN single point with band energies (11 atoms, 250 k-points, bands at 112 k-points, spin-polarised): 5 s on one H100 GPU.", "Together these used 63 vCPU-minutes and 12 s of an H100."]}}